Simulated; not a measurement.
{"formula": "Ti2Pt9Zn", "space_group": "P4/mmm", "property": "relaxed structure and formation energy", "method": {"name": "r²SCAN", "program": "our DFT code", "known_error": "On alloys and other crystals with few anions or none in our tests, it missed measured formation enthalpies by 0.05 eV per atom and volumes by 1.5% on average. Its competing phases and elements may have used any of our builds. Put on one zero, their energies agreed within 0.13 meV per atom in nine of ten, but about one magnetic run in fifty ended in another state."}, "notes": ["A learned potential took the relaxation's first steps, and DFT finished it. No distortion of lower symmetry was looked for, except any that an order of spins or orbitals brings, so the crystal may be unstable against one.", "The values with spin–orbit coupling rest on a further run, with no atom moved. All the others leave it out. In our tests on six compounds, our DFT code and VASP differed by 0.01 eV per atom on average in the coupling's effect on the formation energy.", "The hull is built from a list of measured and predicted phases of these elements, in the same method. Most of those were relaxed by a learned potential and then loosely by DFT, which in a few left the potential's cell as it was.", "In our tests the cohesive energies of 22 transition metals missed by 0.4 eV per atom on average, and a compound carries its elements' errors in proportion.", "The states at the Fermi level are averaged over about 0.1 eV.", "A label such as Pt1 counts that element's sites, in the structure's order.", "The formation energy is relative to ω-Ti (lower in r²SCAN than its usual form), fcc Pt and hcp Zn.", "Our list of phases has no other structure of this formula, so none was compared."], "structure": {"cell": {"a": 3.914, "c": 11.699}, "sites": [["Ti", "2g", 0, 0, 0.3272], ["Pt", "1c", 0.5, 0.5, 0], ["Pt", "2e", 0, 0.5, 0.5], ["Pt", "2h", 0.5, 0.5, 0.3342], ["Pt", "4i", 0, 0.5, 0.169], ["Zn", "1a", 0, 0, 0]], "relaxed_in": "r²SCAN", "before_relaxation": {"source": "a calculated one from the Alexandria database", "space_group": "P4/mmm", "cell": {"a": 3.941, "c": 11.814}, "sites": [["Ti", "2g", 0, 0, 0.3275], ["Pt", "1c", 0.5, 0.5, 0], ["Pt", "2e", 0, 0.5, 0.5], ["Pt", "2h", 0.5, 0.5, 0.3342], ["Pt", "4i", 0, 0.5, 0.1696], ["Zn", "1a", 0, 0, 0]]}}, "values": {"formation_energy_eV_per_atom": -0.786, "energy_above_hull_meV_per_atom": 0, "cohesive_energy_eV_per_atom": 5.95, "band_gap_eV": 0.0, "states_at_fermi_level_per_eV_per_atom": 0.54, "unenhanced_sommerfeld_coefficient_mJ_per_K2_per_mol_of_atoms": 1.28, "density_g_per_cm3": 17.76, "volume_Å3_per_atom": 14.94, "magnetic_order": "none", "formation_energy_with_spin_orbit_eV_per_atom": -0.763, "band_gap_with_spin_orbit_eV": 0.0, "states_at_fermi_level_with_spin_orbit_per_eV_per_atom": 0.58, "dimensions_of_bonding": 3, "is_polar": false, "nearest_neighbours_Å": {"Ti–Pt": 2.69, "Pt–Pt": 2.75, "Pt–Zn": 2.77}, "neighbours": {"Ti": "12 Pt (4 at 2.69, 4 at 2.77 and 4 at 2.81 Å) [cuboctahedron]", "Pt1": "4 Zn at 2.77 Å and 8 Pt at 2.78 Å [cuboctahedron]", "Pt2": "8 Pt (4 at 2.76 and 4 at 2.77 Å) and 4 Ti at 2.81 Å [cuboctahedron]", "Pt3": "8 Pt (4 at 2.75 and 4 at 2.76 Å) and 4 Ti at 2.77 Å [cuboctahedron]", "Pt4": "2 Ti at 2.69 Å, 8 Pt (2 at 2.75, 4 at 2.77 and 2 at 2.78 Å) and 2 Zn at 2.78 Å [cuboctahedron]", "Zn": "12 Pt (4 at 2.77 and 8 at 2.78 Å) [cuboctahedron]"}, "shortest_distances_of_other_pairs_Å": {"Ti–Zn": 3.83, "Ti–Ti": 3.91, "Zn–Zn": 3.91}, "lowest_mixture_of_other_formulas": [{"formula": "TiPt6Zn", "space_group": "P4/mmm", "share_of_atoms": 0.667, "formation_energy_eV_per_atom": -0.703, "structure_is_from": "Alexandria"}, {"formula": "TiPt3", "space_group": "P6_3/mmc", "share_of_atoms": 0.333, "formation_energy_eV_per_atom": -0.919, "structure_is_from": "the Materials Project"}], "energy_above_that_mixture_meV_per_atom": -11}, "notes_on_the_results": {"notes": ["The relaxed crystal is itself among the listed phases, one from Alexandria.", "No lower state came from starting with parallel spins."]}, "run_times": {"relaxation_and_ground_state": ["The learned potential PET-MAD, first guess at the structure, which DFT may not use (12 atoms): 13 s on 4 vCPUs (AMD EPYC).", "Our DFT code, r²SCAN single point, 5 runs (12 atoms): from 8 s (243 k-points, light settings) to 26 s (243 k-points, spin-polarised, light settings) on 4 vCPUs (AMD EPYC), summing to 94 s.", "Our DFT code, r²SCAN relaxation (12 atoms, 196 k-points, 5 steps): 9 s on 16 vCPUs (AMD EPYC).", "Our DFT code, r²SCAN single point with band energies (12 atoms, 256 k-points, bands at 126 k-points): 16 s on 16 vCPUs (AMD EPYC).", "Our DFT code, r²SCAN single point with density of states (12 atoms, 128 k-points, 1,024-point k-mesh for the density of states): 27 s on 4 vCPUs (AMD EPYC).", "Our DFT code, r²SCAN+SOC single point with density of states (12 atoms, 128 k-points, 1,024-point k-mesh for the density of states): 29 s on 16 vCPUs (AMD EPYC).", "Together these used 23 vCPU-minutes."]}}